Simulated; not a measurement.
{"formula": "PbCo2F8", "space_group": "I-42m", "property": "band gap", "method": {"name": "HSE06, without phonons or spin–orbit coupling, but for the values that name the coupling", "program": "dft", "known_error": "In our tests on 44 magnetic insulators of 3d metals, HSE06 missed the measured gap, mostly an edge of absorption, by 0.7 eV on average, and was usually too wide."}, "notes": ["HSE06's band edges were sought on its k-mesh, at points where the ground state's bands lie at or near their edges, and where its own levels pointed to a narrower gap. So a place that symmetry doesn't fix is usually taken from those bands, and is only rough.", "Excitations within a partly filled d shell can absorb light far below this gap.", "That is with the moments along c, and is only an estimate, since a magnet's band edges may be other states in the two methods.", "Coordinates of k are in the reciprocal axes of the conventional cell.", "The remaining notes are on the crystal's structure and ground state.", "r²SCAN+U can choose the wrong magnetic order, or give one to a crystal that really has none."], "values": {"band_gap_eV": 2.96, "gap_type": "indirect", "valence_top_at": "near k = (0.23, 0.23, 1)", "conduction_bottom_at": "Γ", "least_direct_gap_eV": 3.11, "least_direct_gap_at": "near k = (0.21, 0.21, 1)", "band_gap_with_spin_orbit_eV": 2.92, "sizes_of_the_largest_moments_within_atomic_spheres_μB": {"Co": 3.16, "F": 0.14}}, "structure": {"cell": {"a": 4.794, "c": 12.549}, "sites": [["Pb", "2a", 0, 0, 0], ["Co", "4e", 0, 0, 0.3049], ["F", "8i", 0.1948, 0.1948, 0.4073], ["F", "8i", 0.2054, 0.2054, 0.1966]], "relaxed_in": "r²SCAN+U (U = 2.3 eV on Co)", "starting_structure": "a calculated one from the Open Quantum Materials Database"}, "ground_state": {"method": "r²SCAN+U", "program": "dft", "energy_above_hull_meV_per_atom": 25, "band_gap_eV": 1.68, "band_gap_with_spin_orbit_eV": 1.65, "magnetic_order": "antiferromagnetic"}, "notes_on_the_results": {"notes": ["The gap with spin–orbit coupling is HSE06's, less the 0.04 eV that the coupling takes from the gap in r²SCAN+U on this structure.", "The remaining notes are on the crystal's structure and ground state.", "The crystal's relaxation began in space group I-4 with 11 atoms in the primitive cell, and ended within 0.03 Å of the higher symmetry of space group I-42m.", "By learned potentials' estimate, a mixture with Pb₅Co₃F₁₉ (structure by analogy, space group Cc), which is large and not calculated here, lies about 8 meV per atom below the lowest calculated mixture of competing phases. That is too little for an estimate to count, so the energy above the hull may be too low. The estimate rests on a structure that a learned potential relaxed, and DFT didn't."]}, "run_times": {"this_property": ["HSE06 single point with band energies (11 atoms, 75 k-points, bands at 6 k-points, spin-polarised): 50 s on 16 vCPUs (Intel Xeon)."]}}